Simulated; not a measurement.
{"formula": "Ag2Zn0.25Fe0.75SiS4", "space_group": "Pc", "property": "random alloy", "of": {"alloy": "Ag2Zn1-xFexSiS4", "x": 0.75}, "method": {"name": "r²SCAN on a special quasirandom cell of 128 atoms, at 0 K and without the entropy of mixing; the gap is HSE06's without spin–orbit coupling, from that cell's highest filled level to its lowest empty one", "program": "The DFT code, and icet 4.0 for the arrangement", "known_error": "In our tests on 44 magnetic insulators of 3d metals, HSE06 missed the measured gap, mostly an edge of absorption, by 0.7 eV on average, and was usually too wide."}, "notes": ["The gap is that of one small arrangement, whose outermost levels may lie on a few atoms, so it can differ in a larger cell.", "In our tests two codes' mixing energies differed by up to 1.3 meV per atom, which here would be 0.06 eV in the interaction parameter.", "Without a U, r²SCAN's gap in a compound with moments on an open d shell can be several times too narrow, or missing.", "r²SCAN can choose the wrong magnetic order for an end member, or give one to a crystal that really has none.", "The cell holds only 4 Zn atoms, so it is a rough stand-in for a random alloy.", "The distances are means over each shared site's 4 nearest atoms."], "structure": {"cell": {"a": 6.437, "b": 6.592, "c": 10.104, "beta": 128.99}, "sites": [["Ag", "2a", 0, 0.15, 0], ["Ag", "2a", 0.2359, 0.3207, 0.7461], [{"Zn": 0.25, "Fe": 0.75}, "2a", 0.7454, 0.3167, 0.2409], ["Si", "2a", 0.5007, 0.1853, 0.4942], ["S", "2a", 0.1534, 0.1985, 0.4783], ["S", "2a", 0.4113, 0.3168, 0.2705], ["S", "2a", 0.6132, 0.1245, 0.0071], ["S", "2a", 0.8205, 0.3409, 0.7202]], "relaxed_in": "r²SCAN", "starting_structure": "one between the relaxed Ag2ZnSiS4 and Ag2FeSiS4, both begun in the structure of Ag2ZnSiS4, which is a calculated one from the Materials Project"}, "values": {"band_gap_eV": 2.85, "mixing_energy_meV_per_atom": 0.1, "interaction_parameter_eV_per_shared_site": 0.003, "formation_energy_eV_per_atom": -0.53, "net_spin_moment_μB_per_atom": 0.0, "mean_sizes_of_spin_moments_in_atomic_spheres_μB": {"Fe": 3.26}, "density_g_per_cm3": 4.29, "volume_Å3_per_atom": 20.83, "volume_above_vegards_law_percent": 0.0, "mean_nearest_neighbour_distances_Å": {"Zn–S": 2.34, "Fe–S": 2.33}}, "ground_state": {"method": "r²SCAN", "program": "dft", "energy_above_hull_meV_per_atom": 4}, "notes_on_the_results": {"notes": ["Among measured and predicted phases the hull is of AgFe2S3 (P2_1/c), Ag2ZnSiS4 (Pc), Ag10Si3S11 (P-1), SiS2 (Ibam) and Ag, and lies 4 meV per atom below the end members in this structure, from which the mixing energy is taken.", "The cell's spins were started in the antiferromagnetic order that was found for Ag2FeSiS4. No other start was tried, so a lower state may exist, and a real alloy's spins may be disordered. The mixing energy is taken from each end member's own lowest state, which for Ag2ZnSiS4 has no moments.", "The structure is the supercell's average, in Ag2ZnSiS4's symmetry, and the atoms lie up to 0.05 Å from its sites. A learned potential took the relaxation's first steps, and DFT finished it.", "The formation energy is relative to fcc Ag, ferromagnetic bcc Fe, hcp Zn, diamond Si and orthorhombic S₈."]}, "run_times": {"this_property": ["r²SCAN single point (16 atoms, 36 k-points, spin-polarised): 26 s on 4 vCPUs (AMD EPYC).", "r²SCAN single point (16 atoms, 120 k-points): 10 s on 16 vCPUs (AMD EPYC).", "r²SCAN relaxation (16 atoms, 36 k-points, 4 steps): 7 s on 16 vCPUs (AMD EPYC).", "r²SCAN single point with band energies (16 atoms, 36 k-points, bands at 74 k-points): 14 s on 16 vCPUs (AMD EPYC).", "r²SCAN single point with band energies (16 atoms, 36 k-points, bands at 10 k-points): 20 s on 4 vCPUs (AMD EPYC).", "The learned potential PET-OMat, first guess at the structure, which DFT may not use (16 atoms): 9 s on 4 vCPUs (AMD EPYC).", "r²SCAN single point, 4 runs (16 atoms): from 16 s (36 k-points, light settings) to 31 s (36 k-points, spin-polarised) on 4 vCPUs (AMD EPYC), summing to 88 s.", "r²SCAN single point, 16 runs (spin-polarised): from 11 s (16 atoms, 36 k-points, light settings) to 6.8 min (128 atoms, 18 k-points) on 16 vCPUs, summing to 12 min.", "r²SCAN relaxation, 2 runs (spin-polarised): 25 s (16 atoms, 60 k-points, 5 steps) and 7.6 min (128 atoms, 12 k-points, 4 steps) on 16 vCPUs (AMD EPYC).", "r²SCAN single point with band energies, 4 runs (spin-polarised): from 86 s (32 atoms, 54 k-points, bands at 44 k-points) to 25 min (128 atoms, 18 k-points, bands at 59 k-points) on 16 vCPUs (AMD EPYC), summing to 52 min.", "The learned potential PET-OMat, relaxations of the shaken end members, with the choice of their supercell (128 atoms): 84 s on 4 vCPUs (AMD EPYC).", "icet and the learned potential PET-OMat, search for a special quasirandom structure, and its relaxation to start DFT from (128 atoms): 82 s on 4 vCPUs (AMD EPYC).", "HSE06 single point with band energies (128 atoms, 4 k-points, bands at 3 k-points, spin-polarised): 20 min on 32 vCPUs (AMD EPYC).", "Together these used 30 vCPU-hours.", "Its runs, timed or not, include those on its pure end members."]}}